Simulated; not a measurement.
{"formula": "Y6IrO12", "space_group": "R-3", "property": "dielectric response", "method": {"name": "PBEsol+U (U = 2.5 eV on Ir) perturbation theory, at 0 K, in its magnetic order and averaged over that order's domains", "program": "dft", "known_error": "In our tests of PBEsol on magnetic insulators, nearly all with a U, the electronic permittivity was typically 17% above the measured one (17 crystals, whose mean errors ran from 5 to 40%), and the static one typically 15% off, mostly too high, and at worst by about 43% (19, many measured at room temperature), but no tested crystal had a moment on a 4d or 5d metal."}, "notes": ["The indices and the reflectance, at normal incidence, hold well below the gap and above the vibrations, and the polarisability is by Clausius and Mossotti's relation. A single permittivity is a mean over directions, and the single index and the reflectance follow from the mean electronic permittivity. The principal indices are listed lowest first, and the birefringence is their spread.", "Tensors have x along a and y in the plane of a and b, and a Born tensor is that of the atom at its site's listed position, with a row for each direction of the field. An element's sites are numbered in the structure's order.", "The listed frequencies are harmonic, at Γ and transverse, with each degenerate set given once. Stability away from Γ wasn't calculated.", "The values leave out spin–orbit coupling.", "The remaining notes are on the crystal's structure and ground state.", "With spin–orbit coupling a gap in r²SCAN is usually too narrow, so it needn't be nearer the real one than the gap without.", "The magnetic orders were compared without spin–orbit coupling, which is strong on Ir, and can change which is lowest.", "r²SCAN can choose the wrong magnetic order, or give one to a crystal that really has none."], "caution": "Some of these results are doubtful; see the notes after them.", "structure": {"cell": {"a": 9.756, "c": 9.324}, "sites": [["Y", "18f", 0.0427, 0.2547, 0.6443], ["Ir", "3a", 0, 0, 0], ["O", "18f", 0.0325, 0.2241, 0.401], ["O", "18f", 0.0413, 0.1859, 0.8892]], "relaxed_in": "r²SCAN", "starting_structure": "a calculated one from the Alexandria database"}, "values": {"static_permittivity": 20.1, "electronic_permittivity": 6.2, "ionic_permittivity": 13.9, "refractive_index": 2.49, "principal_refractive_indices": [2.478, 2.496, 2.496], "birefringence": 0.019, "reflectance_below_the_gap": 0.182, "electronic_polarisability_Å3_per_formula_unit": 38.1, "static_permittivity_tensor": [[21.2, 0, 0], [0, 21.2, 0], [0, 0, 18.0]], "electronic_permittivity_tensor": [[6.23, 0, 0], [0, 6.23, 0], [0, 0, 6.14]], "born_charges_e": [{"site": "Y", "mean": 4.02, "tensor": [[4.02, 0.37, -0.33], [0.33, 4.09, -0.44], [-0.44, 0.23, 3.96]]}, {"site": "Ir", "mean": 6.8, "tensor": [[7.29, -0.17, 0], [0.17, 7.29, 0], [0, 0, 5.81]]}, {"site": "O1", "mean": -2.69, "tensor": [[-2.94, -0.19, -0.16], [-0.14, -2.61, 0.07], [0.01, -0.18, -2.52]]}, {"site": "O2", "mean": -2.47, "tensor": [[-1.77, 0.71, -0.28], [0.65, -3.21, 0.99], [-0.45, 1.29, -2.42]]}], "infrared_active_frequencies_cm-1": [125, 132, 161, 165, 222, 245, 273, 287, 344, 346, 372, 377, 409, 422, 495, 542, 574, 576], "permittivity_that_each_adds": [0.17, 1.62, 0.4, 2.35, 0.95, 0.03, 0.11, 1.18, 1.98, 1.63, 1.08, 0.18, 0.11, 1.36, 0.13, 0.22, 0.13, 0.31], "other_optical_frequencies_cm-1": [112, 145, 157, 168, 200, 210, 255, 281, 337, 342, 376, 381, 405, 457, 529, 560, 629, 695], "highest_polar_longitudinal_frequency_cm-1": 655}, "ground_state": {"method": "r²SCAN", "program": "dft", "energy_above_hull_meV_per_atom": 0, "magnetic_order": "antiferromagnetic"}, "notes_on_the_results": {"notes": ["Perturbation theory here doesn't take r²SCAN with spin, so the crystal was relaxed again in PBEsol+U, with a U of 2.5 eV on Ir. These results are for that crystal, and the structure that is given is the one from which it began. The new cell is 1.8% smaller, and its gap on the k-mesh is 0.90 eV.", "Of the 13.9 that the ions add to the mean permittivity, 2.35 comes from the vibration at 165 cm⁻¹ (kinetic energy 75% Y and 16% O), 1.98 from that at 344 cm⁻¹ (89% O) and 1.63 from that at 346 cm⁻¹ (86% O and 10% Y). The lowest vibration that adds 0.1 or more is at 125 cm⁻¹ (83% Y and 12% Ir), and adds 0.17. The polar vibrations' mean frequency, weighted by what each adds and taken over inverse squares, is 219 cm⁻¹.", "The lowest optical vibration's kinetic energy is 89% Y and 11% O, and the highest one's 100% O.", "With so narrow a gap the electronic permittivity can be far off.", "The structure's symmetry forbids piezoelectricity.", "The remaining notes are on the crystal's structure and ground state.", "The ground state's band edges weren't searched for again with spin–orbit coupling, so its gap with that may be too wide.", "Without a U, the gap in r²SCAN of a compound with moments on an open d shell can be several times too narrow."]}, "run_times": {"this_property": ["PBEsol+U single point, 3 runs (38 atoms, spin-polarised): from 22 s (24 k-points) to 52 s (100 k-points) on 16 vCPUs (AMD EPYC), summing to 1.8 min.", "PBEsol+U relaxation (38 atoms, 40 k-points, spin-polarised, 6 steps): 92 s on 16 vCPUs (AMD EPYC).", "PBEsol+U single point with band energies, 3 runs (38 atoms, 100 k-points, spin-polarised): from 64 s (bands at 30 k-points) to 84 s (bands at 68 k-points) on 16 vCPUs (AMD EPYC), summing to 3.8 min.", "PBEsol+U DFPT Γ-point phonons, permittivity and Born charges with their ground state (38 atoms, 60 k-points, 144-point k-mesh for the field's response in a reduced basis, spin-polarised): 1.8 h on 32 vCPUs (AMD EPYC).", "Together these used 61 vCPU-hours."]}}